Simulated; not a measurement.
{"formula": "Cu2NiSiO5", "space_group": "C2/m", "property": "magnetic ordering temperature, exchange couplings and magnons", "method": {"name": "r²SCAN+U (U = 2.4 eV on Ni) fit to collinear orders' energies, with a classical Monte Carlo", "program": "The DFT code and UppASD 6.0.2", "known_error": "On oxides and fluorides with a U it was mostly too low, and came within a quarter of the measured ordering temperature for 7 of 9 in our first test but only 1 of 11 in a second, where it gave 0.1 to 2 times the measured one, and it was far too high for a ferromagnetic iodide."}, "notes": ["These values belong to the calculated collinear order, which may well not be the real one, and another order would have others.", "The couplings are from the energies of collinear orders, with the relaxed crystal held. 79 runs were made, in cells of up to 36 atoms. The k-meshes have 24 to 48 points. The order's distortion, which is averaged out of the structure, is left out of these runs too. It lowers the calculated order, so the model can understate that order's stability and its ordering temperature.", "This fit gave KCuF₃ five times its measured temperature, so with spins on Cu its temperatures may be far too high.", "The model leaves out anisotropy, which can hold a collinear order against a small gain.", "The Curie–Weiss temperature is much rougher than an ordering temperature, and can have the wrong sign where couplings compete.", "A coupling's neighbours are the number of such pairs that an atom of its first site has, on average.", "With a U the couplings and magnons may still be too strong. Classical spins order too low, which can hide that in the temperature.", "An element's sites are numbered as they come in the structure.", "The remaining notes are on the crystal's structure and ground state.", "r²SCAN binds monovalent Cu in oxides too weakly against divalent Cu and the metal, by about 0.1 eV for each Cu atom in our test against measurement. So it makes Cu₂O unstable against CuO and Cu, though the real one is stable.", "r²SCAN+U can choose the wrong magnetic order, or give one to a crystal that really has none."], "caution": "Some of these results are doubtful; see the notes after them.", "values": {"neel_temperature_K": null, "mean_field_temperature_K": null, "curie_weiss_temperature_K": -26, "model_keeps_the_order": false, "magnon_bandwidth_meV": null, "mean_spins_with_what_they_induce_μB": {"Cu1": 1.0, "Cu2": 1.0, "Ni": 2.0}, "chief_couplings": [{"pair": "Cu2–Cu2", "distance_Å": 2.83, "neighbours": 1, "spins": "parallel", "J_meV": 7.15}, {"pair": "Cu2–Cu2", "distance_Å": 5.21, "neighbours": 2, "spins": "opposed", "J_meV": -1.58}, {"pair": "Cu2–Cu2", "distance_Å": 5.85, "neighbours": 2, "spins": "opposed", "J_meV": -2.1}, {"pair": "Cu1–Cu2", "distance_Å": 2.92, "neighbours": 2, "spins": "half opposed", "J_meV": 0.83}, {"pair": "Cu1–Cu2", "distance_Å": 3.35, "neighbours": 2, "spins": "half opposed", "J_meV": -4.05}, {"pair": "Cu1–Cu2", "distance_Å": 5.3, "neighbours": 2, "spins": "half opposed", "J_meV": 0.18}, {"pair": "Cu1–Cu2", "distance_Å": 5.55, "neighbours": 2, "spins": "half opposed", "J_meV": -0.22}, {"pair": "Cu1–Cu2", "distance_Å": 6.03, "neighbours": 2, "spins": "half opposed", "J_meV": -0.65}, {"pair": "Ni–Ni", "distance_Å": 2.97, "neighbours": 1, "spins": "opposed", "J_meV": 1.77}, {"pair": "Ni–Ni", "distance_Å": 3.28, "neighbours": 1, "spins": "opposed", "J_meV": -2.02}, {"pair": "Ni–Ni", "distance_Å": 5.62, "neighbours": 4, "spins": "opposed", "J_meV": -0.62}, {"pair": "Cu1–Cu1", "distance_Å": 3.13, "neighbours": 2, "spins": "opposed", "J_meV": -2.43}, {"pair": "Cu1–Cu1", "distance_Å": 4.67, "neighbours": 2, "spins": "parallel", "J_meV": -0.84}, {"pair": "Cu2–Ni", "distance_Å": 3.44, "neighbours": 2, "spins": "half opposed", "J_meV": 0.49}, {"pair": "Cu2–Ni", "distance_Å": 3.56, "neighbours": 2, "spins": "half opposed", "J_meV": 0.4}, {"pair": "Cu1–Ni", "distance_Å": 3.49, "neighbours": 2, "spins": "parallel", "J_meV": -0.2}, {"pair": "Cu1–Ni", "distance_Å": 4.63, "neighbours": 2, "spins": "opposed", "J_meV": -0.25}, {"pair": "Cu1–Ni", "distance_Å": 4.74, "neighbours": 2, "spins": "opposed", "J_meV": -0.36}, {"pair": "Cu1–Ni", "distance_Å": 6.27, "neighbours": 2, "spins": "opposed", "J_meV": -0.69}, {"pair": "Cu1–Ni", "distance_Å": 6.34, "neighbours": 2, "spins": "opposed", "J_meV": -0.34}]}, "structure": {"cell": {"a": 9.341, "b": 6.251, "c": 7.909, "beta": 118.82}, "sites": [["Cu", "4e", 0.25, 0.25, 0], ["Cu", "4i", 0.1124, 0, 0.1998], ["Ni", "4h", 0, 0.2624, 0.5], ["Si", "4i", 0.272, 0, 0.6482], ["O", "4i", 0.1047, 0, 0.4336], ["O", "4i", 0.1288, 0, 0.9701], ["O", "4i", 0.4355, 0, 0.6277], ["O", "8j", 0.2435, 0.2173, 0.7449]], "relaxed_in": "r²SCAN+U (U = 2.4 eV on Ni)", "starting_structure": "a calculated one from the Open Quantum Materials Database"}, "ground_state": {"method": "r²SCAN+U", "program": "dft", "energy_above_hull_meV_per_atom": 42, "magnetic_order": "antiferromagnetic"}, "notes_on_the_results": {"notes": ["They are fitted to E = −Σ J e·e over pairs of unit vectors, so a positive J favours parallel spins. There are 43 couplings, out to 7.5 Å, which take in those of longer bonds. Of the couplings, 23 are too small to tell from none, and taken as none. The fit has no separate term for 6 bonds within that reach. The fit misses the energies by 0.22 meV per spin, where those energies span 11 meV per spin. So large a misfit could hide weak couplings that matter, so the results are rough.", "All of one atom's couplings add up to: Cu1 +6.09, Cu2 +14.5, Ni +5.62 meV. In such a sum each counts as positive where it favours this order. In the model, parallel spins lie 9.2 meV per spin above this order, with the structure held.", "Cooled in UppASD, the model ends in a spiral or canted state, 0.47 meV per spin below this order. That gain is 9.7% of the cooled state's energy. In that state the Cu1–Cu1 pairs at 3.13 Å that are opposed in this order have a mean cosine of +0.13, and the Cu1–Cu2 pairs at 3.35 Å that are parallel in this order have a mean cosine of −0.63.", "In a classical Monte Carlo (UppASD) the cooled state orders at 21 K, against 57 K in mean field. Since that state isn't the collinear order that was calculated, neither of its temperatures is given as a value.", "With the same couplings, quantum spins that all had one S would have mean-field and Curie–Weiss temperatures (S + 1)/S times as large as these classical ones. But the model's moments differ in size, and if the real spins do too, no such factor holds.", "The remaining notes are on the crystal's structure and ground state.", "In its magnetic order, a distortion shifts atoms by up to 0.02 Å, which is averaged out in the structure that is given.", "The crystal has moments on Cu, which has no U, and in our tests on such compounds the gap in r²SCAN+U was typically a third of HSE06's."]}, "run_times": {"this_property": ["r²SCAN+U single point, 75 runs (spin-polarised): from 16 s to 2.2 min (both of those: 36 atoms, 30 k-points) on 16 vCPUs, summing to 59 min.", "r²SCAN+U single point, 4 runs (18 atoms, 48 k-points, spin-polarised): 80 to 85 s each on 4 vCPUs (Intel Xeon), summing to 5.4 min.", "UppASD, classical Heisenberg Monte Carlo temperature scan with the model's ground state (12 spins and 126 couplings per cell, supercells of some thousands of spins): 51 s on 16 vCPUs (AMD EPYC).", "Together these used 16 vCPU-hours."]}}